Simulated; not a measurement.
{"formula": "MnNi4Al3", "space_group": "R-3m", "property": "Bader charges", "method": {"name": "r²SCAN, with Bader's analysis of the density", "program": "our DFT code", "known_error": "In our tests on over 100 crystals, our DFT code's and VASP's mean charges of an element differed by 0.01 e in the median, and by about 0.3 e at most, in perchlorates, where our DFT code's match a calculation with all the electrons."}, "notes": ["Sites are numbered by element in the order of the structure's list, and are given only where an element's atoms differ by 0.05 e or more.", "A Bader charge is not an oxidation state: in a salt it's usually smaller, and in an alloy it also counts how the atoms share the space.", "Our own script averages the atoms' charges, and gives any maximum of the density on a bond between two like atoms of a non-metal or metalloid to those atoms.", "Electrons between the atoms, as in an electride, count as an atom's unless the density has a maximum there.", "The remaining notes are on the crystal's structure and ground state.", "r²SCAN can give a metal moments that are too large, or that the real one lacks, and can choose the wrong order."], "caution": "The crystal's structure or ground state is in some doubt; see the notes after the results.", "values": {"mean_charges_e": {"Mn": 0.58, "Ni": -1.52, "Al": 1.84}, "charges_of_unlike_sites_e": {"Ni1": -1.67, "Ni2": -1.38}, "mean_basin_volumes_Å3": {"Mn": 10.8, "Ni": 16.5, "Al": 6.0}}, "structure": {"cell": {"a": 4.056, "c": 19.971}, "sites": [["Mn", "3a", 0, 0, 0], ["Ni", "6c", 0, 0, 0.1266], ["Ni", "6c", 0, 0, 0.3759], ["Al", "3b", 0, 0, 0.5], ["Al", "6c", 0, 0, 0.251]], "relaxed_in": "r²SCAN", "starting_structure": "a calculated one from the Alexandria database"}, "ground_state": {"method": "r²SCAN", "program": "our DFT code", "energy_above_hull_meV_per_atom": 10, "magnetic_order": "antiferromagnetic", "kind_of_order_is_decided_in_this_method": false}, "notes_on_the_results": {"notes": ["The remaining notes are on the crystal's structure and ground state.", "The magnetic order is undecided, since the lowest states are too close to rank with confidence."]}, "run_times": {"this_property": ["Our DFT code, r²SCAN single point with Bader charges (16 atoms, 800 k-points, spin-polarised): 80 s on 16 vCPUs (AMD EPYC)."]}}